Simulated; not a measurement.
{"formula": "Ca2NiIO6", "space_group": "P2_1/c", "property": "magnetic ground state among collinear orders", "method": {"name": "r²SCAN+U (U = 2.4 eV on Ni)", "program": "dft", "known_error": "On oxides and halides with a U in our tests, it told rightly whether a magnet has a net moment or is an antiferromagnet in 158 of 184, missed measured ordered moments by 0.3 μB on average, and gave an order to 10 of 11 that really have none. Its competing phases and elements may have used any of our builds. Put on one zero, their energies agreed within 0.13 meV per atom in nine of ten, but about one magnetic run in fifty ended in another state."}, "notes": ["The moments are spins alone, and a site's is that within a sphere whose radius is about 0.4 of its atom's shortest bond.", "A label such as O1 counts that element's sites, in the structure's order.", "The values with spin–orbit coupling rest on a further run, with no atom moved and the spins started along c. All the others leave it out.", "Moments that are too large can reverse the polarisation's sign, as they do in iron."], "caution": "Some of these results are doubtful; see the notes after them.", "values": {"magnetic_order": "ferromagnetic", "kind_of_order_is_decided_in_this_method": true, "net_moment_μB_per_formula_unit": 1.08, "magnetisation_T": 0.11, "site_moments_μB": {"Ni": 1.6, "I": -0.08, "O1": -0.07, "O2": -0.07, "O3": -0.07}, "spin_polarisation_at_fermi_level_percent": -45, "with_spin_orbit": {"sizes_of_spin_moments_μB": {"Ni": 1.6}, "net_spin_moment_μB_per_formula_unit": 1.11}, "without_it_on_the_same_k_points": {"sizes_of_spin_moments_μB": {"Ni": 1.6}, "net_spin_moment_μB_per_formula_unit": 1.11}, "list_of_orders": [{"order": "parallel spins", "energy_meV_per_magnetic_atom": 0}, {"order": "spins opposed in none of the Ni–Ni pairs at 5.46 Å, half at 5.51 Å and none at 5.64 Å", "energy_meV_per_magnetic_atom": 45}, {"order": "spins opposed in none of the Ni–Ni pairs at 5.46 Å, 1/4 at 5.51 Å and half at 5.64 Å", "energy_meV_per_magnetic_atom": 77}, {"order": "spins opposed in none of the Ni–Ni pairs at 5.46 Å, half at 5.51 Å and all at 5.64 Å", "energy_meV_per_magnetic_atom": 84}, {"order": "spins opposed in all of the Ni–Ni pairs at 5.46 Å, half at 5.51 Å and all at 5.64 Å", "energy_meV_per_magnetic_atom": 87}]}, "structure": {"cell": {"a": 5.461, "b": 5.644, "c": 9.463, "beta": 124.67}, "sites": [["Ca", "4e", 0.233, 0.0566, 0.748], ["Ni", "2a", 0, 0, 0], ["I", "2d", 0.5, 0, 0.5], ["O", "4e", 0.1581, 0.1973, 0.4524], ["O", "4e", 0.2542, 0.7098, 0.4477], ["O", "4e", 0.3516, 0.0337, 0.2543]], "relaxed_in": "r²SCAN+U (U = 2.4 eV on Ni)", "starting_structure": "a calculated one from the Alexandria database"}, "ground_state": {"method": "r²SCAN+U", "program": "dft", "energy_above_hull_meV_per_atom": 116}, "notes_on_the_results": {"notes": ["By their coarse meshes of k-points, the list's energies can be several meV off.", "The polarisation is averaged over about 0.1 eV, and is negative since it favours the minority spin.", "This is the lowest state found from ten collinear starts. The list's distances and energies, per Ni, are from rougher runs with fewer k-points, on the structure relaxed from parallel spins. With the two compared states relaxed and with the full k-points, the best other state of short period (spins opposed in none of the pairs at 5.46 Å, all at 5.51 Å and none at 5.64 Å) lies 85 meV per Ni higher. An order that turns over less often, as with two layers up and two down, or unevenly, as with one spin in four, lies closer to parallel spins, at +39 meV per Ni with the full k-points, but isn't counted as the best other state. At least one more order whose period is longer than the shortest in its direction lies closer too, and isn't counted either. The list leaves out further states, from +88 up.", "The electrons with a U may settle in several states, and this is the lowest that a search found in this cell.", "It isn't a half-metal: the minority spin has a gap of 1.76 eV, but the Fermi level lies 0.13 eV below it.", "The crystal comes out as a metal with its U, which suits insulators: a U favours moments, and an order of charges or orbitals that would open a gap can be missed."]}}